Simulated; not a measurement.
{"formula": "MgIrZnSi", "space_group": "P-6m2", "property": "electric field gradients and quadrupole couplings", "method": {"name": "r²SCAN", "program": "dft", "known_error": "These runs use's own PAW data, which differ from the ground state's."}, "notes": ["The gradients are for atoms at rest. Vzz is the tensor's principal value of largest size. A coupling is the size of eQVzz/h, for the isotope's tabulated quadrupole moment Q (Stone, IAEA, INDC(NDS)-0833, 2021). A site's number counts its element's sites in the structure's order.", "Spin–orbit coupling is left out, which can move the gradients at and beside Ir. In our tests it moved some heavy elements' by next to nothing, and Bi's in Bi₂Se₃ by over half."], "caution": "Some of these results are doubtful; see the notes after them.", "values": {"sites": {"Mg": {"Vzz_1e21_V_per_m2": -0.94, "asymmetry": 0.0, "isotope": "25Mg", "quadrupole_coupling_size_MHz": 4.53, "highest_NQR_line_MHz": 1.36}, "Ir1": {"Vzz_1e21_V_per_m2": -5.63, "asymmetry": 0.0, "Vzz_axis": "along c", "isotope": "191Ir", "quadrupole_coupling_size_MHz": 111, "highest_NQR_line_MHz": 55.6}, "Ir2": {"Vzz_1e21_V_per_m2": 2.46, "asymmetry": 0.0, "Vzz_axis": "along c", "isotope": "191Ir", "quadrupole_coupling_size_MHz": 48.6, "highest_NQR_line_MHz": 24.3}, "Zn": {"Vzz_1e21_V_per_m2": -1.0, "asymmetry": 0.0, "isotope": "67Zn", "quadrupole_coupling_size_MHz": 2.94, "highest_NQR_line_MHz": 0.881}, "Si1": {"Vzz_1e21_V_per_m2": 7.63, "asymmetry": 0.0}, "Si2": {"Vzz_1e21_V_per_m2": 8.51, "asymmetry": 0.0}}}, "structure": {"cell": {"a": 4.102, "c": 8.519}, "sites": [["Mg", "2g", 0, 0, 0.3207], ["Ir", "1a", 0, 0, 0], ["Ir", "1d", "1/3", "2/3", 0.5], ["Zn", "2h", "1/3", "2/3", 0.1656], ["Si", "1e", "2/3", "1/3", 0], ["Si", "1f", "2/3", "1/3", 0.5]], "relaxed_in": "r²SCAN", "starting_structure": "a calculated one from the Open Quantum Materials Database"}, "ground_state": {"method": "r²SCAN", "program": "dft", "energy_above_hull_meV_per_atom": 0, "magnetic_order": "none"}, "notes_on_the_results": {"notes": ["By Löwdin's projections in the DFT code, Ir1's d orbitals hold 8.42 electrons, and dxy + dx²−y² − (dxz + dyz)/2 − dz² is −0.15, with z along the axis of Vzz; Ir2's d orbitals hold 8.42 electrons, and dxy + dx²−y² − (dxz + dyz)/2 − dz² is −0.06, with z along the axis of Vzz. These counts move charge from anions to cations, so they compare only between sites with like neighbours, and to about 0.03 electron. A positive imbalance makes Vzz more positive, but uneven p orbitals, which aren't counted, often outweigh it.", "The gradient at Ir1 and Ir2 is less sure than the known error says.", "At Mg, Zn, Si1 and Si2, a coarser mesh of k-points may change the gradient by up to a quarter, or by 0.04 × 10²¹ V/m² where it is small."]}, "run_times": {"this_property": ["r²SCAN single point with electric field gradients (8 atoms, 4,000 k-points): 75 s on 4 vCPUs (Intel Xeon).", "r²SCAN single point with electric field gradients on a coarser k-mesh as a check (8 atoms, 2,048 k-points): 50 s on 4 vCPUs (Intel Xeon).", "r²SCAN single point (8 atoms, 864 k-points): 22 s on 4 vCPUs (AMD EPYC).", "Together these used 9.8 vCPU-minutes."]}}